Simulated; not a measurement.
{"formula": "La3GaSi3", "space_group": "Imm2", "property": "orbital make-up of the electronic states", "method": {"name": "r²SCAN, with Löwdin's projections of the states", "program": "our DFT code", "known_error": "In our tests on 61 crystals, our DFT code and VASP agreed within 0.05 eV on a centre and 1 point on a share nine times in ten, but another choice of orbitals often changes a share by 10 to 60% of itself, and typically moves a centre by 0.1 eV, or by 0.3 for an early metal's d and 0.7 for a metal's p."}, "notes": ["Our DFT code projects the states on free atoms' orbitals, made orthogonal by Löwdin's method, and our own script averages over energy, so counts and shares are approximate.", "A shell's centre is the mean energy of the middle 80% of its filled states, over all its element's atoms, and its marks are the means around their 10% and 90% points. Its count includes its share of the bonds, so a formally empty shell has one too.", "Energies are from the Fermi level, and states are counted down to −12 eV, or −17 for La 5d, Ga 4s, Ga 4p and Si 3p. A shell may have gaps between its marks, so its centre is a mean and needn't be a level. Weight in a distant band can pull a mark far out, and the centre too.", "Densities of states are of both spins, and are converged to about 5%, except beside narrow peaks and in dips. Those at the Fermi level are averaged over about 0.1 eV, so beside a steep edge they take in its tail.", "The rest of the states lies in shells that aren't named, such as most elements' outer s, or in no orbital, as between the atoms. Most metals' empty p shells aren't projected on, so their neighbours' counts and shares take in part of that weight.", "The d shell of La is wide enough to take in part of the neighbours' states, so its weight in the filled states and at the Fermi level can be too high.", "The f shell of La is empty in the free atom, so its count is mixed in from other states, and its weight in the filled states and at the Fermi level depends much on the projection.", "The remaining notes are on the crystal's structure and ground state.", "r²SCAN can give a metal moments that are too large, or that the real one lacks, and can choose the wrong order."], "caution": "The crystal's structure or ground state is in some doubt; see the notes after the results.", "structure": {"cell": {"a": 4.059, "b": 4.54, "c": 18.639}, "sites": [["La", "2a", 0, 0, 0], ["La", "2a", 0, 0, 0.3698], ["La", "2b", 0, 0.5, 0.6822], ["Ga", "2b", 0, 0.5, 0.2491], ["Si", "2a", 0, 0, 0.5466], ["Si", "2a", 0, 0, 0.8231], ["Si", "2b", 0, 0.5, 0.1185]], "relaxed_in": "r²SCAN", "starting_structure": "a calculated one from the Alexandria database"}, "values": {"filled_shells": {"La 5d": {"electrons_per_atom": 2.2, "centre_eV": -1.94, "lower_mark_eV": -6.7, "upper_mark_eV": -0.3}, "La 4f": {"electrons_per_atom": 0.1, "centre_eV": -1.66, "lower_mark_eV": -5.2, "upper_mark_eV": -0.2}, "Ga 4s": {"electrons_per_atom": 1.0, "centre_eV": -7.24, "lower_mark_eV": -9.6, "upper_mark_eV": -3.5}, "Ga 4p": {"electrons_per_atom": 2.2, "centre_eV": -3.18, "lower_mark_eV": -8.1, "upper_mark_eV": -0.7}, "Si 3p": {"electrons_per_atom": 2.8, "centre_eV": -2.94, "lower_mark_eV": -6.7, "upper_mark_eV": -1.3}}, "states_at_the_fermi_level_per_eV_per_atom": 0.46, "mean_states_per_eV_per_atom_in_ranges_from_the_fermi_level": {"−1.5 to 0 eV": 0.48, "−0.3 to 0 eV": 0.43, "0 to 0.3 eV": 0.5, "0 to 1.5 eV": 0.67}, "shares_at_the_fermi_level_percent": {"La 5d": 59, "Si 3p": 17, "La 4f": 8, "Ga 4p": 5, "Ga 4s": 1, "the rest": 10}, "states_at_the_fermi_level_per_eV_per_atom_of_its_element": {"La 5d": 0.62, "La 4f": 0.087, "Ga 4s": 0.024, "Ga 4p": 0.17, "Si 3p": 0.18}}, "ground_state": {"method": "r²SCAN", "program": "our DFT code", "energy_above_hull_meV_per_atom": 7, "magnetic_order": "ferromagnetic", "kind_of_order_is_decided_in_this_method": false}, "notes_on_the_results": {"notes": ["Within 1.5 eV of the Fermi level the density of states, per eV and atom and averaged over about 0.1 eV, is highest (1.01) at +1.25 eV. Within 1.5 eV of the Fermi level it is lowest (0.31) at −1.30 eV.", "The remaining notes are on the crystal's structure and ground state.", "The magnetic order is undecided, since the lowest states are too close to rank with confidence."]}, "run_times": {"this_property": ["Our DFT code, r²SCAN single point with density of states (7 atoms, 9×9×9 k-mesh, 17×17×17 k-mesh for the density of states, spin-polarised): 2.5 min on 16 vCPUs (AMD EPYC)."]}}